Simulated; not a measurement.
{"series": "Reduction of W(VI) with n × fluoride, at a net charge of −1, to W(V), with a proton for each electron", "what_changes": "the number of ligands, n", "about": "These values are gathered from the members' own records, and the series may have further members that aren't given here. A pair of members is compared in the methods that have both. The methods disagree on it if two put it in opposite orders, each by more than any stated margin, and it's otherwise too close to tell if one is within that margin. Signs are counted likewise. A percentage is null where the mean size is within the margin. Agreement between methods doesn't show that they're right.", "quantities": [{"quantity": "standard potential against the hydrogen electrode, in V, with 12 outer waters", "methods_and_checks": ["Single points in def2-TZVPD and SMD water, with any CCSD(T) in a local approximation (DLPNO) and near its basis limit, on B3LYP-D4's structures and vibrations of the lowest forms that a learned potential proposed, at 25 °C. Any CCSD(T) has ωB97M-V's outer waters. All methods share their arrangements, which scatter by about 6 kJ/mol a solute, so small differences between members may be chance. Against 76 potentials that were measured, or follow from measured constants, ωB97M-V's values with 12 outer waters were 0.20 V off on average (34% of their mean size), with a mean error of +0.12. The other methods' average misses were: PBE0-D3(BJ) 0.19, r²SCAN-D4 0.31, CCSD(T) 0.08 (on 12). Between like-charged cases that differ only in the ion or the ligand, the 104 changes were off by 35% of their measured mean size, and 96% of the 83 of 0.2 V or more had the right sign. Within one oxidation state, the 46 changes were off by 14% of their measured mean size, and 100% of the 35 of 0.2 V or more had the right sign. The check of ωB97M-V, whose marks were 0.3 V, 50% and 85%, was passed."], "members": [{"member": "n = 1", "note": "[WO₂F(OH)₂(H₂O)]⁻ + H⁺ + e⁻ ⇌ [WOF(OH)₃]⁻ + H₂O.", "ωB97M-V": -0.55, "PBE0-D3(BJ)": -0.57, "r²SCAN-D4": -0.98}, {"member": "n = 2", "note": "[WO₂F₂(OH)(H₂O)]⁻ + H⁺ + e⁻ ⇌ [WOF₂(OH)₂]⁻ + H₂O.", "ωB97M-V": -0.57, "PBE0-D3(BJ)": -0.55, "r²SCAN-D4": -0.92}, {"member": "n = 3", "note": "[WO₂F₃(H₂O)]⁻ + H⁺ + e⁻ ⇌ [WOF₃(OH)(H₂O)]⁻.", "ωB97M-V": -0.32, "PBE0-D3(BJ)": -0.42, "r²SCAN-D4": -0.71}, {"member": "n = 4", "note": "[WOF₄(OH)]⁻ + H⁺ + e⁻ ⇌ [WOF₄(H₂O)]⁻.", "ωB97M-V": 0.01, "PBE0-D3(BJ)": -0.15, "r²SCAN-D4": -0.43}, {"member": "n = 5", "note": "[WOF₅]⁻ + H⁺ + e⁻ ⇌ [WF₅(OH)]⁻. Its record lists a doubt.", "ωB97M-V": -0.47, "PBE0-D3(BJ)": -0.53, "r²SCAN-D4": -0.82}], "agreement": {"margin": 0.05, "all methods": {"on_each_member's_sign": {"agree": 4, "disagree": 0, "too_close_to_tell": 1}, "on_each_pair's_order": {"agree": 7, "disagree": 0, "too_close_to_tell": 3}}, "PBE0-D3(BJ) against ωB97M-V": {"on_each_member's_sign": {"agree": 4, "disagree": 0, "too_close_to_tell": 1}, "on_each_pair's_order": {"agree": 7, "disagree": 0, "too_close_to_tell": 3}, "mean_difference": -0.064, "mean_absolute_difference_as_percent_of_the_mean_size": 18.7, "mean_absolute_difference_in_changes_between_members_as_percent_of_their_mean_size": 31.7}, "r²SCAN-D4 against ωB97M-V": {"on_each_member's_sign": {"agree": 4, "disagree": 0, "too_close_to_tell": 1}, "on_each_pair's_order": {"agree": 9, "disagree": 0, "too_close_to_tell": 1}, "mean_difference": -0.392, "mean_absolute_difference_as_percent_of_the_mean_size": 102.1, "mean_absolute_difference_in_changes_between_members_as_percent_of_their_mean_size": 18.7}}}, {"quantity": "standard potential against the hydrogen electrode, in V, with no outer waters", "methods_and_checks": ["Single points in def2-TZVPD and SMD water, with any CCSD(T) in a local approximation (DLPNO) and near its basis limit, on B3LYP-D4's structures and vibrations of the lowest forms that a learned potential proposed, at 25 °C. Each species' form was chosen by ωB97M-V, allowing for outer waters, and so needn't be its lowest without them, or in another method. Against 76 potentials that were measured, or follow from measured constants, ωB97M-V's values with no outer waters were 0.47 V off on average (83% of their mean size), with a mean error of +0.43. The other methods' average misses were: PBE0-D3(BJ) 0.36, r²SCAN-D4 0.27, LC-ωPBE-D3(BJ) 0.44, CCSD(T) 0.29 (on 12). Between like-charged cases that differ only in the ion or the ligand, the 104 changes were off by 29% of their measured mean size, and 99% of the 83 of 0.2 V or more had the right sign. Within one oxidation state, the 46 changes were off by 18% of their measured mean size, and 100% of the 35 of 0.2 V or more had the right sign. The check of ωB97M-V, whose marks were 0.3 V, 50% and 85%, was missed."], "members": [{"member": "n = 1", "note": "[WO₂F(OH)₂(H₂O)]⁻ + H⁺ + e⁻ ⇌ [WOF(OH)₃]⁻ + H₂O.", "ωB97M-V": -0.37, "PBE0-D3(BJ)": -0.41, "r²SCAN-D4": -0.76, "LC-ωPBE-D3(BJ)": -0.27}, {"member": "n = 2", "note": "[WO₂F₂(OH)(H₂O)]⁻ + H⁺ + e⁻ ⇌ [WOF₂(OH)₂]⁻ + H₂O.", "ωB97M-V": -0.44, "PBE0-D3(BJ)": -0.49, "r²SCAN-D4": -0.84, "LC-ωPBE-D3(BJ)": -0.34}, {"member": "n = 3", "note": "[WO₂F₃(H₂O)]⁻ + H⁺ + e⁻ ⇌ [WOF₃(OH)(H₂O)]⁻.", "ωB97M-V": -0.41, "PBE0-D3(BJ)": -0.52, "r²SCAN-D4": -0.82, "LC-ωPBE-D3(BJ)": -0.34}, {"member": "n = 4", "note": "[WOF₄(OH)]⁻ + H⁺ + e⁻ ⇌ [WOF₄(H₂O)]⁻.", "ωB97M-V": -0.22, "PBE0-D3(BJ)": -0.35, "r²SCAN-D4": -0.69, "LC-ωPBE-D3(BJ)": -0.17}, {"member": "n = 5", "note": "[WOF₅]⁻ + H⁺ + e⁻ ⇌ [WF₅(OH)]⁻. Its record lists a doubt.", "ωB97M-V": -0.44, "PBE0-D3(BJ)": -0.54, "r²SCAN-D4": -0.84, "LC-ωPBE-D3(BJ)": -0.36}], "agreement": {"margin": 0.05, "all methods": {"on_each_member's_sign": {"agree": 5, "disagree": 0}, "on_each_pair's_order": {"agree": 6, "disagree": 0, "too_close_to_tell": 4}}, "PBE0-D3(BJ) against ωB97M-V": {"on_each_member's_sign": {"agree": 5, "disagree": 0}, "on_each_pair's_order": {"agree": 6, "disagree": 0, "too_close_to_tell": 4}, "mean_difference": -0.086, "mean_absolute_difference_as_percent_of_the_mean_size": 22.9, "mean_absolute_difference_in_changes_between_members_as_percent_of_their_mean_size": 47.1}, "r²SCAN-D4 against ωB97M-V": {"on_each_member's_sign": {"agree": 5, "disagree": 0}, "on_each_pair's_order": {"agree": 6, "disagree": 0, "too_close_to_tell": 4}, "mean_difference": -0.414, "mean_absolute_difference_as_percent_of_the_mean_size": 110.1, "mean_absolute_difference_in_changes_between_members_as_percent_of_their_mean_size": 33.3}, "LC-ωPBE-D3(BJ) against ωB97M-V": {"on_each_member's_sign": {"agree": 5, "disagree": 0}, "on_each_pair's_order": {"agree": 6, "disagree": 0, "too_close_to_tell": 4}, "mean_difference": 0.08, "mean_absolute_difference_as_percent_of_the_mean_size": 21.3, "mean_absolute_difference_in_changes_between_members_as_percent_of_their_mean_size": 25.5}}}]}